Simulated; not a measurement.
{"formula": "La2Pd3GaAl4", "space_group": "P-4m2", "property": "Bader charges", "method": {"name": "r²SCAN, with Bader's analysis of the density", "program": "our DFT code", "known_error": "In our tests on over 100 crystals, our DFT code's and VASP's mean charges of an element differed by 0.01 e in the median, and by about 0.3 e at most, in perchlorates, where our DFT code's match a calculation with all the electrons."}, "notes": ["Sites are numbered by element in the order of the structure's list, and are given only where an element's atoms differ by 0.05 e or more.", "A Bader charge is not an oxidation state: in a salt it's usually smaller, and in an alloy it also counts how the atoms share the space.", "Our own script averages the atoms' charges, and gives any maximum of the density on a bond between two like atoms of a non-metal or metalloid to those atoms.", "Electrons between the atoms, as in an electride, count as an atom's unless the density has a maximum there."], "values": {"mean_charges_e": {"La": 1.53, "Pd": -2.34, "Ga": -1.2, "Al": 1.29}, "charges_of_unlike_sites_e": {"Pd1": -1.71, "Pd2": -2.65, "Al1": 1.39, "Al2": 1.38, "Al3": 1.2}, "mean_basin_volumes_Å3": {"La": 22.3, "Pd": 29.4, "Ga": 23.6, "Al": 10.7}}, "structure": {"cell": {"a": 4.388, "c": 10.338}, "sites": [["La", "2g", 0, 0.5, 0.2465], ["Pd", "1a", 0, 0, 0], ["Pd", "2g", 0, 0.5, 0.6243], ["Ga", "1b", 0.5, 0.5, 0], ["Al", "1c", 0.5, 0.5, 0.5], ["Al", "1d", 0, 0, 0.5], ["Al", "2g", 0, 0.5, 0.8658]], "relaxed_in": "r²SCAN", "starting_structure": "a calculated one from the Alexandria database"}, "ground_state": {"method": "r²SCAN", "program": "our DFT code", "energy_above_hull_meV_per_atom": 47, "magnetic_order": "none"}, "run_times": {"this_property": ["Our DFT code, r²SCAN single point with Bader charges (10 atoms, 432 k-points): 41 s on 4 vCPUs (AMD EPYC)."]}}